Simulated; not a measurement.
{"formula": "Sr8AgSn2", "space_group": "C2/m", "property": "electric field gradients and quadrupole couplings", "method": {"name": "r²SCAN", "program": "dft", "known_error": "These runs use the DFT code's usual PAW data, as the ground state did."}, "notes": ["The gradients are for atoms at rest. Vzz is the tensor's principal value of largest size. A coupling is the size of eQVzz/h, for the isotope's tabulated quadrupole moment Q (Stone, IAEA, INDC(NDS)-0833, 2021). A site's number counts its element's sites in the structure's order.", "Spin–orbit coupling is left out, which can move the gradients at and beside Sn. In our tests it moved some heavy elements' by next to nothing, and Bi's in Bi₂Se₃ by over half."], "caution": "Some of these results are doubtful; see the notes after them.", "values": {"sites": {"Sr1": {"Vzz_1e21_V_per_m2": -3.45, "asymmetry": 0.36, "Vzz_axis": "towards a neighbouring Ag", "isotope": "87Sr", "quadrupole_coupling_size_MHz": 25.5, "highest_NQR_line_MHz": 4.2}, "Sr2": {"Vzz_1e21_V_per_m2": -2.66, "asymmetry": 0.01, "Vzz_axis": "towards a neighbouring Ag", "isotope": "87Sr", "quadrupole_coupling_size_MHz": 19.6, "highest_NQR_line_MHz": 3.27}, "Sr3": {"Vzz_1e21_V_per_m2": 2.21, "asymmetry": 0.05, "isotope": "87Sr", "quadrupole_coupling_size_MHz": 16.3, "highest_NQR_line_MHz": 2.71}, "Sr4": {"Vzz_1e21_V_per_m2": 2.82, "asymmetry": 0.32, "isotope": "87Sr", "quadrupole_coupling_size_MHz": 20.8, "highest_NQR_line_MHz": 3.44}, "Ag": {"Vzz_1e21_V_per_m2": 4.15, "asymmetry": 0.84}, "Sn": {"Vzz_1e21_V_per_m2": -5.23, "asymmetry": 0.81}}}, "structure": {"cell": {"a": 21.086, "b": 5.535, "c": 7.849, "beta": 104.15}, "sites": [["Sr", "4i", 0.0932, 0, 0.4432], ["Sr", "4i", 0.1598, 0, 0.9629], ["Sr", "4i", 0.2884, 0, 0.6891], ["Sr", "4i", 0.4671, 0, 0.206], ["Ag", "2a", 0, 0, 0], ["Sn", "4i", 0.3092, 0, 0.2772]], "relaxed_in": "r²SCAN", "starting_structure": "a calculated one from the Alexandria database"}, "ground_state": {"method": "r²SCAN", "program": "dft", "energy_above_hull_meV_per_atom": null, "magnetic_order": "ferromagnetic", "kind_of_order_is_decided_in_this_method": false}, "notes_on_the_results": {"notes": ["At Ag and Sn, a coarser mesh of k-points may change the gradient by up to a quarter, or by 0.04 × 10²¹ V/m² where it is small.", "The gradients are those of the magnetic state, whose order, uneven filling of the orbitals or slight distortion can give a site a gradient or an asymmetry that the structure's symmetry forbids. Where it makes a site's atoms differ, the largest is given. Vzz runs from −3.45 to −2.80 at Sr1, from −2.66 to −2.49 at Sr2, from +1.91 to +2.21 at Sr3, from +2.26 to +2.82 at Sr4 and from −5.23 to −4.88 at Sn. An NQR line leaves out the hyperfine field of that order, which would split it.", "Where the asymmetry is near 1, Vzz's sign and axis say little.", "The remaining notes are on the crystal's structure and ground state.", "DFT often gives a metal weak moments that the real one lacks, so this one's may not be real.", "In its magnetic order, a distortion shifts atoms by up to 0.07 Å, which is averaged out in the structure that is given.", "We don't give the energy above the hull, which is in doubt."]}, "run_times": {"this_property": ["r²SCAN single point with electric field gradients (11 atoms, 480 k-points, spin-polarised): 6.4 min on 16 vCPUs (Intel Xeon).", "r²SCAN single point with electric field gradients on a coarser k-mesh as a check (11 atoms, 200 k-points, spin-polarised): 1.9 min on 16 vCPUs (Intel Xeon).", "Together these used 2.2 vCPU-hours."]}}